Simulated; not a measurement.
{"formula": "BaPtTe", "space_group": "P-6m2", "property": "electric field gradients and quadrupole couplings", "method": {"name": "r²SCAN+rVV10", "program": "dft", "known_error": "In our tests on 74 crystals, 83 quadrupole couplings of various elements lay typically 10% from the measured ones, and within 25% four times in five, though small ones can be far off."}, "notes": ["The gradients are for atoms at rest. Vzz is the tensor's principal value of largest size. A coupling is the size of eQVzz/h, for the isotope's tabulated quadrupole moment Q (Stone, IAEA, INDC(NDS)-0833, 2021).", "Spin–orbit coupling is left out, which can move the gradients at and beside Pt and Te. In our tests it moved some heavy elements' by next to nothing, and Bi's in Bi₂Se₃ by over half."], "caution": "Some of these results are doubtful; see the notes after them.", "values": {"sites": {"Ba": {"Vzz_1e21_V_per_m2": -3.73, "asymmetry": 0.0, "Vzz_axis": "along c", "isotope": "137Ba", "quadrupole_coupling_size_MHz": 21.3, "highest_NQR_line_MHz": 10.6}, "Pt": {"Vzz_1e21_V_per_m2": null}, "Te": {"Vzz_1e21_V_per_m2": -31.5, "asymmetry": 0.0}}}, "structure": {"cell": {"a": 4.645, "c": 4.599}, "sites": [["Ba", "1a", 0, 0, 0], ["Pt", "1d", "1/3", "2/3", 0.5], ["Te", "1f", "2/3", "1/3", 0.5]], "relaxed_in": "r²SCAN+rVV10", "starting_structure": "a calculated one from the Alexandria database"}, "ground_state": {"method": "r²SCAN+rVV10", "program": "dft", "energy_above_hull_meV_per_atom": 123, "magnetic_order": "none"}, "notes_on_the_results": {"notes": ["In 10²¹ V/m², Vzz comes out as +39.4 (asymmetry 0.00) at Pt. That isn't given as a value, since this run lacks the harder PAW data that we use for that element.", "At Te, a coarser mesh of k-points may change the gradient by up to a quarter, or by 0.04 × 10²¹ V/m² where it is small."]}, "run_times": {"this_property": ["r²SCAN+rVV10 single point with electric field gradients (3 atoms, 24×24×24 k-mesh): 15 s on 16 vCPUs (Intel Xeon).", "r²SCAN+rVV10 single point with electric field gradients (3 atoms, 5,400 k-points): 49 s on 4 vCPUs (Intel Xeon).", "Together these used 7.3 vCPU-minutes."]}}